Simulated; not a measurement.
{"formula": "Rb2Np(PO4)2", "space_group": "P-3", "property": "orbital make-up of the electronic states", "method": {"name": "r²SCAN+U (U = 1 eV on Np), with Löwdin's projections of the states", "program": "dft", "known_error": "We haven't tested it with a U on an f shell, and without a U another choice of orbitals often changes a share by 10 to 60% of itself, and typically moves a centre by 0.1 eV, or by 0.3 for an early metal's d and 0.7 for a metal's p."}, "notes": ["The DFT code projects the states on free atoms' orbitals, made orthogonal by Löwdin's method, and our own script averages over energy, so counts and shares are approximate.", "A shell's centre is the mean energy of the middle 80% of its filled states, over all its element's atoms, and its marks are the means around their 10% and 90% points. Its count includes its share of the bonds, so a formally empty shell has one too.", "What a shell has below the lowest energy that is counted, as in the 2s bands of N, O and F, is left out, so its count can be short.", "Energies are from the valence-band top, and states are counted down to −12 eV, or −17 for Rb 4p. A shell may have gaps between its marks, so its centre is a mean and needn't be a level. Weight in a distant band can pull a mark far out, and the centre too.", "The U lowers the filled states of the shell that it acts on and raises the empty ones, so these figures depend on its size.", "In reality the 5f states of Np are much changed by spin–orbit coupling and by correlation, which are left out, so their figures are only a rough guide.", "The shares of the highest filled and the lowest empty state are means over any states that are degenerate with them. Those within 0.3 eV can differ, since a flatter band nearby can outweigh that state.", "The rest of the states lies in shells that aren't named, such as most elements' outer s, or in no orbital, as between the atoms. Most metals' empty p shells aren't projected on, so their neighbours' counts and shares take in part of that weight.", "The d shell of Np is wide enough to take in part of the neighbours' states, so its weight in the filled states can be too high.", "These states are calculated without spin–orbit coupling, which would split Rb 4p.", "The remaining notes are on the crystal's structure and ground state.", "The ground state's moments on neptunium are the spins alone, without the orbital moments that spin–orbit coupling brings. The real moments on neptunium, and their order, may be quite different, or they may vanish.", "r²SCAN+U can choose the wrong magnetic order, or give one to a crystal that really has none."], "caution": "The crystal's structure or ground state is in some doubt; see the notes after the results.", "values": {"filled_shells": {"Rb 4p": {"electrons_per_atom": 6.0, "centre_eV": -9.42, "lower_mark_eV": -9.5, "upper_mark_eV": -9.2}, "Np 6d": {"electrons_per_atom": 1.4, "centre_eV": -4.48, "lower_mark_eV": -7.8, "upper_mark_eV": -1.9}, "Np 5f": {"electrons_per_atom": 3.7, "centre_eV": -0.8, "lower_mark_eV": -3.5, "upper_mark_eV": -0.1}, "P 3p": {"electrons_per_atom": 1.0, "centre_eV": -5.37, "lower_mark_eV": -6.6, "upper_mark_eV": -3.4}, "O 2p": {"electrons_per_atom": 5.0, "centre_eV": -3.11, "lower_mark_eV": -6.3, "upper_mark_eV": -1.1}}, "shares_within_0.3_eV_of_the_valence_band_top_percent": {"Np 5f": 74, "O 2p": 25, "the rest": 1}, "shares_within_0.3_eV_of_the_conduction_band_bottom_percent": {"Np 5f": 90, "O 2p": 7, "the rest": 3}, "shares_of_the_highest_filled_state_percent": {"Np 5f": 66, "O 2p": 33, "the rest": 1}, "shares_of_the_lowest_empty_state_percent": {"Np 5f": 89, "O 2p": 7, "P 3p": 1, "the rest": 4}, "other_spins_edge_below_the_valence_band_top_eV": 0.87, "other_spins_edge_above_the_conduction_band_bottom_eV": 0.43, "top_and_bottom_have_opposite_spins": false}, "structure": {"cell": {"a": 5.332, "c": 9.593}, "sites": [["Rb", "2d", "1/3", "2/3", 0.3544], ["Np", "1a", 0, 0, 0], ["P", "2d", "1/3", "2/3", 0.8043], ["O", "2d", "1/3", "2/3", 0.6466], ["O", "6g", 0.0871, 0.3735, 0.8607]], "relaxed_in": "r²SCAN+U (U = 1 eV on Np)", "starting_structure": "a guess, made by putting other elements into another crystal's structure, and relaxing or resizing it with learned potentials"}, "ground_state": {"method": "r²SCAN+U", "program": "dft", "energy_above_hull_meV_per_atom": 0, "magnetic_order": "ferromagnetic", "kind_of_order_is_decided_in_this_method": false}, "notes_on_the_results": {"notes": ["The highest energy at which Rb 4p holds most of the states is −9.26 eV, and the next band begins 0.80 eV above that.", "The remaining notes are on the crystal's structure and ground state.", "The magnetic order is undecided, since the lowest states are too close to rank with confidence.", "The electrons with a U may settle in several states, and this is the lowest that a search found in this cell."]}, "run_times": {"this_property": ["r²SCAN+U single point with density of states (13 atoms, 108 k-points, 864-point k-mesh for the density of states, spin-polarised): 57 s on 16 vCPUs (Intel Xeon)."]}}